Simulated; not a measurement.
{"formula": "BaCa(CO3)2", "space_group": "P321", "property": "point defect", "of": {"defect": "O vacancy", "site": ["O", "6g", 0.1902, 0.5139, 0.6401]}, "method": {"name": "DD-RSH-CAM supercell at one k-point, with the atoms held where r²SCAN left them after a search in PBEsol, and corrected for its size", "program": "VASP 6.6.1, with our DFT code for the band gap and the permittivities, and pydefect 0.10.1 for the correction", "known_error": "Seven anion vacancies' levels were 0.2 eV from measured ones on average."}, "notes": ["In our tests on nine oxides of Zn, Cd or main-group metals, DD-RSH-CAM's gap was always wider than the measured one, by 0.7 eV on average. So this gap may be too wide, and levels may lie nearer one edge or both than is given.", "The remaining notes are on the crystal's structure and ground state.", "The gap in r²SCAN is typically 20 to 30% too narrow, by our tests."], "caution": "Some of these results are doubtful; see the notes after them.", "structure": {"cell": {"a": 8.69, "c": 6.125}, "sites": [["Ba", "3e", 0.3122, 0, 0], ["Ca", "3f", 0.6387, 0, 0.5], ["C", "2c", 0, 0, 0.2656], ["C", "2d", "1/3", "2/3", 0.1833], ["C", "2d", "1/3", "2/3", 0.6439], ["O", "6g", 0.0051, 0.8547, 0.2593], ["O", "6g", 0.1791, 0.6539, 0.1807], ["O", "6g", 0.1902, 0.5139, 0.6401]], "relaxed_in": "r²SCAN", "starting_structure": "a measured one from the Crystallography Open Database"}, "values": {"host_band_gap_eV": 8.99, "stable_charges": [2, 1, 0], "further_charges_may_be_stable": true, "transition_levels": [{"charges": "+2/+1", "above_valence_band_eV": 3.56, "below_conduction_band_eV": 5.44}, {"charges": "+1/0", "above_valence_band_eV": 4.48, "below_conduction_band_eV": 4.52}]}, "ground_state": {"method": "r²SCAN", "program": "our DFT code", "energy_above_hull_meV_per_atom": 0, "magnetic_order": "none"}, "notes_on_the_results": {"notes": ["Charges from +2 to 0 were calculated, in a supercell of 90 atoms whose images lie 10.6 Å apart. There, at one mean-value k-point, away from Γ, VASP relaxed seven defect structures with PBEsol, and then, with r²SCAN, the best at each charge that the defect held. A relaxation stops, often at its first step in the second functional, once it is predicted to gain under 4 meV more in the first or 8 meV in the second, and that gain is counted. One that runs out of steps may have up to 50 meV left. The size correction (after Kumagai and Oba) uses a static permittivity of 7.0 to 7.9 by axis. Of three sites it is on the one that is lowest at a charge of +2, by 0.03 and 0.15 eV in PBEsol. Its other charges were started only there, and on another site its levels may differ.", "VASP then ran DD-RSH-CAM on three of the defect's structures and on the perfect cell, with the atoms held. Those are the states that were stable in r²SCAN or might become so, and the hybrid hasn't tested any other charge. The valence-band top is the perfect cell's highest level, moved by r²SCAN's step from its k-point to the true top, and the gap of 9.0 eV is DD-RSH-CAM's by our DFT code. DD-RSH-CAM's share of exact exchange falls from 100% at short range to 37% at long range, which is the inverse of the crystal's electronic permittivity, and is half way between at 0.3 Å.", "As the Fermi level rises through the gap, the defect's charge goes from +2 to +1, then 0. (+2/+1) lies 3.56 eV above the valence-band top and 5.44 eV below the conduction-band bottom. (+1/0) lies 4.48 eV above the valence-band top and 4.52 eV below the conduction-band bottom. No negative state was found to be stable in the gap.", "Counting from the valence-band top, the study from r²SCAN's energies, in HSE06's gap of 6.1 eV, has (+2/+1) at 1.62 eV; (+1/0) at 2.36 eV. That puts (+2/+1) 4.48 eV and (+1/0) 3.74 eV below HSE06's conduction-band bottom.", "At a charge of +2, its nearest C (at first 1.29 Å away) moves about 0.1 Å outwards. At a charge of +1, with one unpaired electron and 94% of the atoms' spin on one C and two O, its nearest C (at first 1.29 Å away) moves about 0.45 Å outwards. At a charge of 0, its nearest C (at first 1.29 Å away) moves about 0.25 Å inwards.", "At a charge of +1, DD-RSH-CAM leaves a force of 1.6 eV/Å, net of any in the perfect cell, on an atom, so that state might gain up to some tenths of an eV by relaxing.", "No run was made at a negative charge, since the search stops where PBEsol shows no level of the defect's own for more electrons, so such a state isn't ruled out.", "Another form of this crystal is 3 meV per atom lower, so this one may be unstable to a distortion that this supercell can't hold."]}, "run_times": {"this_property": ["Our DFT code, r²SCAN DFPT permittivity and Born charges with their ground state (30 atoms, 36 k-points, further k-points of its own for the field's response): 24 s on 16 vCPUs (AMD EPYC).", "Our DFT code, RPA@r²SCAN dielectric matrix at one q-point with its ground state (30 atoms, 2 k-points, 1,671 empty bands, 150 eV screening cutoff): 65 s on 16 vCPUs (AMD EPYC).", "Our DFT code, DD-RSH-CAM single point (30 atoms, 18 k-points): 83 s on 16 vCPUs (AMD EPYC).", "Our DFT code, r²SCAN single point (30 atoms, 36 k-points): 22 s on 4 vCPUs (AMD EPYC).", "Our DFT code, HSE06 single point (30 atoms, 18 k-points): 71 s on 16 vCPUs (AMD EPYC).", "Our DFT code, r²SCAN single point with band energies (30 atoms, 60 k-points, bands at 4 k-points): 23 s on 4 vCPUs (AMD EPYC).", "Our DFT code, r²SCAN DFPT Γ-point phonons, permittivity and Born charges with their ground state (30 atoms, 36 k-points, further k-points of its own for the field's response): 93 s on 16 vCPUs (AMD EPYC).", "pydefect, finite-size charge corrections, 10 runs: 2 to 3 s each on 4 vCPUs, summing to 25 s.", "Its runs, timed or not, include those on the perfect crystal, and the semilocal search for the defect's structures."]}}